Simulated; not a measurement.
{"material": "amorphous SiO₂/largely crystalline HfO₂ with an oxide layer of 75% Pb and 25% Sr", "family": "dipole layers between amorphous silica and largely crystalline hafnia", "design": {"dopant": "Pb", "codopant": "Sr", "share": 25}, "added_cations_1e14_per_cm2": {"Pb": 5.44, "Sr": 1.81}, "method": "Learned potentials made this structure. NEP89 quenched the two films, and PET-MAD relaxed them, and then, with every mass set to 25 u, melted the middle of the stack at 5000 K, held it at 3200 K for 4.5 ps, cooled it to 1400 K in 9 ps and then to 100 K, and relaxed it. r²SCAN at 500 eV (PAW, Γ point, dipole correction) then relaxed it for up to 12 steps, towards 0.12 eV/Å. Atoms tagged 0 stayed where the potentials put them, and those tagged 2 moved as one body. The undoped stacks' and crystalline oxides' values were calculated beforehand in the DFT code, with the same PAW files. A threshold shift is the vacuum step of a blank, which is the same stack with a layer of HfO₂, less this stack's.", "check_against_measurements": "This method missed its check: for six elements, differences between mean shifts were 0.32 V off, where 0.25 was allowed and predicting no change gives 0.44. That supports a large change's direction, and not its size. The other quantities are unchecked. No measured shift was compared for Pb. Measured with Sr alone, in other stacks: the most negative of five caps of unknown dose (Kirsch et al., Applied Physics Letters, 2008), whose shifts were 0.25 to 0.6 V in size (Sivasubramani et al., VLSI Symposium 2007).", "limits": "There is no silicon channel, gate metal or fixed charge, and the layer was put at the interface by hand. The potentials have no explicit long-range electrostatics. PET-MAD's energies favour large dipoles more than r²SCAN's do, so it probably exaggerates differences between layers. The slab's free faces can set its gap. The melt's height is fixed by an assumed volume for each oxide, which the added thickness mostly repeats.", "note": "This is one small glass. Its step scatters from glass to glass by 0.6 to 1.2 V, depending on the layer, so only the mean of many is a prediction. A state's shares are as the DFT code divides it among the atoms, and another division would give other shares.", "zero_of_the_shifts": "The blank only adds HfO₂ to HfO₂, which should shift nothing, yet its vacuum step lies 0.26 ± 0.05 V from that of the stack with no layer, for an unknown cause. So the zero of these shifts is unsure by about that much, and those from the blank were mostly more negative than the measured ones.", "threshold_shift_of_all_cells_V": {"mean": -1.01, "standard_error": 0.082, "cells": 128, "mean_from_the_stack_with_no_layer": -0.745}, "r2SCAN": {"vacuum_step_hafnia_less_silica_eV": -0.475, "slab_gap_eV": 3.599, "highest_filled_state_shares": {"Si": 0.01, "O": 0.78, "Hf": 0.03, "Pb": 0.18, "Sr": 0.0}, "lowest_empty_state_shares": {"Si": 0.03, "O": 0.41, "Hf": 0.01, "Pb": 0.55, "Sr": 0.0}, "threshold_shift_V": -1.065, "largest_force_left_eV_per_angstrom": 0.05, "dopants": {"Pb": {"effective_coordination_number": 3.26, "oxygen_bond_angstrom": 2.329, "share_of_its_oxygens_on_Si": 0.47, "share_of_its_oxygens_on_Hf": 0.65}, "Sr": {"effective_coordination_number": 4.81, "oxygen_bond_angstrom": 2.551, "share_of_its_oxygens_on_Si": 0.25, "share_of_its_oxygens_on_Hf": 0.75}}, "Si_O_Si_bridges": 43, "oxygens_on_one_Si": 10, "O_O_bonds": 0}, "structure_from_the_learned_potentials": {"cell_angstrom": [10.5, 10.5, 30.0], "elements": "Si O Si O O O O Si Si Si O Si Si O O O O O Si O O O Si Si O O Si O O Si Si O Si O O O O O Si O O Si O O O O O Si Si O O O O Si Si O O O O O O Si Si O O O O Si O Si O O O Hf Hf O Hf Hf O Hf Hf O O O O O O O O O Hf Hf Hf O O O O O O O Hf Hf Hf Hf O O O O Hf O O O Hf O O Hf O O O O O Hf O O O O O Hf O O O O Hf O Hf Hf Hf Hf O O O O O Hf Pb O Pb Sr Pb O Sr O Pb O O O O Pb Pb O", "tags": "1111100100001101100111010101011000010011100001010010110000011100101110112221112112112111112221111212111212121111121222121121221211121111121112211111111111111111", "positions_angstrom": [[6.434, 6.84, 9.866], [8.539, 9.378, 12.053], [1.306, 3.657, 10.771], [0.173, 9.925, 15.227], [7.296, 0.265, 10.101], [4.228, 0.771, 6.202], [3.615, 0.023, 8.557], [10.045, 5.899, 10.22], [8.544, 1.323, 6.318], [1.654, 8.799, 6.822], [7.317, 7.693, 6.299], [6.32, 3.353, 6.354], [7.712, 6.849, 14.864], [7.056, 3.153, 10.313], [10.498, 6.438, 8.743], [6.131, 6.532, 14.761], [8.856, 4.855, 10.144], [3.289, 8.769, 6.653], [4.272, 9.977, 7.172], [6.857, 8.256, 10.458], [0.37, 0.433, 12.655], [8.143, 4.077, 12.649], [1.027, 1.058, 6.033], [5.752, 3.017, 9.385], [3.034, 5.487, 8.219], [4.662, 2.105, 10.165], [7.544, 6.204, 6.942], [9.646, 7.226, 11.036], [8.376, 9.32, 8.182], [4.096, 2.447, 11.687], [7.651, 4.395, 11.184], [3.107, 3.1, 7.328], [0.102, 6.146, 7.164], [7.594, 2.522, 5.77], [7.888, 10.376, 5.902], [0.18, 2.532, 11.234], [9.104, 5.886, 6.635], [1.35, 9.315, 8.364], [0.81, 9.741, 13.771], [9.834, 0.237, 10.073], [0.708, 5.14, 11.122], [2.081, 4.222, 7.863], [1.308, 1.248, 7.639], [0.946, 4.78, 6.856], [2.177, 1.953, 5.255], [2.64, 3.236, 11.523], [8.712, 1.345, 7.962], [7.119, 9.629, 11.256], [7.343, 9.203, 6.902], [6.665, 4.953, 6.362], [6.109, 10.1, 12.365], [1.139, 9.95, 5.775], [3.811, 1.102, 12.491], [4.05, 5.654, 9.448], [8.544, 0.18, 9.086], [5.803, 9.532, 7.294], [6.145, 2.661, 7.833], [0.892, 7.412, 6.514], [7.179, 6.339, 8.521], [5.073, 3.48, 12.435], [1.381, 3.605, 9.171], [0.379, 0.912, 11.096], [2.012, 0.276, 8.75], [4.918, 3.121, 5.517], [3.307, 5.752, 10.871], [10.025, 1.533, 5.673], [1.787, 0.632, 10.31], [9.302, 7.995, 12.404], [5.09, 4.477, 9.264], [3.613, 2.255, 6.028], [4.885, 7.046, 9.364], [8.398, 7.141, 13.404], [2.068, 9.757, 22.896], [9.074, 8.086, 24.026], [0.335, 5.649, 22.418], [9.077, 4.99, 19.404], [9.017, 2.645, 21.764], [8.762, 1.691, 17.421], [9.084, 4.66, 22.923], [4.279, 9.843, 13.26], [5.535, 7.443, 19.812], [7.325, 6.841, 24.154], [5.472, 3.038, 19.662], [0.225, 1.633, 16.975], [5.572, 1.694, 23.6], [7.596, 8.598, 19.748], [1.667, 3.35, 14.789], [3.914, 6.2, 20.447], [7.199, 6.21, 20.464], [3.569, 3.623, 17.388], [3.815, 0.358, 23.433], [7.316, 0.358, 23.445], [5.572, 8.094, 24.02], [4.083, 8.119, 12.298], [3.829, 3.83, 21.389], [3.87, 8.648, 19.755], [0.29, 3.725, 21.344], [3.827, 9.28, 24.736], [9.181, 1.914, 19.632], [9.075, 1.69, 23.616], [10.318, 0.083, 19.933], [1.909, 2.807, 16.566], [1.104, 10.211, 17.093], [3.835, 5.653, 22.416], [9.578, 10.144, 18.059], [2.074, 1.694, 23.598], [7.934, 8.223, 15.745], [2.063, 7.187, 22.219], [7.089, 4.352, 19.233], [3.834, 1.342, 21.571], [7.293, 1.364, 21.674], [9.214, 7.333, 18.016], [2.125, 2.792, 21.83], [5.585, 4.666, 22.913], [6.617, 5.739, 11.077], [0.314, 0.356, 23.443], [5.565, 7.186, 22.214], [3.824, 6.839, 24.157], [1.69, 8.38, 17.874], [0.32, 9.276, 24.745], [1.513, 0.284, 19.136], [7.839, 8.884, 17.732], [7.314, 9.279, 24.745], [5.559, 5.568, 18.648], [2.084, 4.664, 22.915], [0.325, 6.835, 24.163], [7.361, 3.795, 21.26], [7.34, 5.65, 22.416], [2.131, 3.121, 19.683], [0.449, 4.207, 17.328], [0.474, 6.191, 20.462], [5.574, 9.759, 22.884], [3.831, 4.395, 19.168], [0.134, 8.622, 20.263], [0.579, 4.453, 19.294], [9.094, 7.139, 20.022], [5.584, 2.732, 21.829], [2.071, 8.089, 24.025], [2.153, 5.736, 18.771], [5.22, 9.592, 14.999], [0.31, 1.206, 21.605], [9.078, 7.183, 22.218], [9.068, 9.753, 22.899], [2.075, 7.623, 19.716], [4.412, 5.476, 13.001], [7.587, 3.358, 17.613], [0.06, 6.311, 16.447], [10.055, 3.024, 13.765], [4.607, 7.717, 16.106], [5.91, 8.162, 17.881], [3.904, 0.652, 19.043], [2.686, 0.835, 16.763], [2.418, 7.839, 11.035], [0.245, 8.358, 13.06], [7.326, 0.262, 17.088], [2.376, 9.596, 13.884], [8.496, 2.176, 15.417], [7.392, 10.386, 14.723], [6.936, 3.788, 15.382], [8.497, 5.566, 15.514]]}, "structure_after_r2SCAN": {"cell_angstrom": [10.5, 10.5, 30.0], "elements": "Si O Si O O O O Si Si Si O Si Si O O O O O Si O O O Si Si O O Si O O Si Si O Si O O O O O Si O O Si O O O O O Si Si O O O O Si Si O O O O O O Si Si O O O O Si O Si O O O Hf Hf O Hf Hf O Hf Hf O O O O O O O O O Hf Hf Hf O O O O O O O Hf Hf Hf Hf O O O O Hf O O O Hf O O Hf O O O O O Hf O O O O O Hf O O O O Hf O Hf Hf Hf Hf O O O O O Hf Pb O Pb Sr Pb O Sr O Pb O O O O Pb Pb O", "tags": "1111100100001101100111010101011000010011100001010010110000011100101110112221112112112111112221111212111212121111121222121121221211121111121112211111111111111111", "positions_angstrom": [[6.413, 6.847, 9.856], [8.426, 9.51, 11.974], [1.245, 3.705, 10.738], [-0.028, 10.247, 15.128], [7.246, 0.321, 10.03], [4.228, 0.771, 6.202], [3.615, 0.023, 8.557], [10.01, 5.955, 10.222], [8.544, 1.323, 6.318], [1.654, 8.799, 6.822], [7.317, 7.693, 6.299], [6.32, 3.353, 6.354], [7.58, 7.241, 14.786], [7.03, 3.176, 10.354], [10.498, 6.438, 8.743], [6.023, 6.866, 14.811], [8.864, 4.862, 10.128], [3.289, 8.769, 6.653], [4.272, 9.977, 7.172], [6.822, 8.295, 10.376], [0.358, 0.512, 12.592], [8.156, 4.135, 12.641], [1.027, 1.058, 6.033], [5.746, 3.023, 9.395], [3.034, 5.487, 8.219], [4.642, 2.13, 10.19], [7.544, 6.204, 6.942], [9.608, 7.294, 11.02], [8.376, 9.32, 8.182], [3.999, 2.417, 11.687], [7.648, 4.45, 11.167], [3.107, 3.1, 7.328], [0.102, 6.146, 7.164], [7.594, 2.522, 5.77], [7.888, 10.376, 5.902], [0.111, 2.578, 11.162], [9.104, 5.886, 6.635], [1.35, 9.315, 8.364], [0.68, 9.85, 13.757], [9.831, 0.229, 10.056], [0.668, 5.185, 11.128], [2.081, 4.222, 7.863], [1.308, 1.248, 7.639], [0.946, 4.78, 6.856], [2.177, 1.953, 5.255], [2.564, 3.264, 11.509], [8.712, 1.345, 7.962], [6.996, 9.68, 11.173], [7.343, 9.203, 6.902], [6.665, 4.953, 6.362], [5.885, 10.091, 12.202], [1.139, 9.95, 5.775], [3.586, 1.064, 12.407], [4.023, 5.63, 9.482], [8.544, 0.18, 9.086], [5.803, 9.532, 7.294], [6.145, 2.661, 7.833], [0.892, 7.412, 6.514], [7.179, 6.339, 8.521], [4.885, 3.417, 12.584], [1.354, 3.615, 9.152], [0.36, 0.965, 11.041], [2.012, 0.276, 8.75], [4.918, 3.121, 5.517], [3.237, 5.704, 10.874], [10.025, 1.533, 5.673], [1.774, 0.69, 10.282], [9.167, 8.119, 12.343], [5.083, 4.476, 9.261], [3.613, 2.255, 6.028], [4.847, 7.03, 9.4], [8.154, 7.29, 13.244], [2.144, 10.329, 22.559], [9.15, 8.658, 23.69], [0.41, 6.221, 22.081], [9.153, 5.564, 19.029], [9.09, 3.224, 21.422], [8.793, 2.207, 17.088], [9.159, 5.232, 22.587], [4.112, 9.85, 13.242], [5.579, 7.991, 19.592], [7.4, 7.413, 23.817], [5.525, 3.598, 19.337], [0.255, 2.2, 16.428], [5.648, 2.266, 23.264], [7.815, 9.256, 19.49], [1.944, 3.854, 14.41], [3.972, 6.763, 20.116], [7.288, 6.804, 20.129], [3.645, 4.237, 17.02], [3.891, 0.93, 23.096], [7.392, 0.93, 23.108], [5.647, 8.666, 23.683], [3.842, 8.08, 12.432], [3.894, 4.402, 21.058], [3.922, 9.225, 19.545], [0.371, 4.3, 21.007], [3.902, 9.852, 24.4], [9.276, 2.512, 19.32], [9.15, 2.262, 23.28], [10.334, 0.635, 19.642], [2.021, 3.344, 16.272], [1.154, 10.748, 16.815], [3.91, 6.225, 22.08], [9.64, 10.751, 17.754], [2.149, 2.266, 23.262], [7.866, 8.703, 15.479], [2.139, 7.759, 21.883], [7.167, 4.906, 18.87], [3.904, 1.912, 21.238], [7.368, 1.936, 21.337], [9.314, 7.935, 17.699], [2.193, 3.355, 21.496], [5.66, 5.238, 22.576], [6.649, 5.767, 11.045], [0.389, 0.928, 23.107], [5.641, 7.758, 21.877], [3.9, 7.411, 23.82], [1.813, 8.983, 17.598], [0.396, 9.848, 24.408], [1.5, 0.915, 18.801], [7.897, 9.444, 17.466], [7.39, 9.851, 24.408], [5.617, 6.125, 18.335], [2.159, 5.236, 22.578], [0.4, 7.407, 23.826], [7.431, 4.374, 20.912], [7.415, 6.222, 22.079], [2.211, 3.666, 19.324], [0.565, 4.727, 16.981], [0.547, 6.746, 20.133], [5.649, 10.331, 22.548], [3.904, 4.959, 18.837], [0.263, 9.185, 19.952], [0.644, 5.004, 18.952], [9.19, 7.718, 19.701], [5.657, 3.307, 21.486], [2.146, 8.661, 23.688], [2.22, 6.291, 18.454], [5.089, 9.843, 14.947], [0.392, 1.781, 21.275], [9.153, 7.755, 21.882], [9.144, 10.325, 22.562], [2.14, 8.179, 19.431], [3.672, 5.11, 13.317], [7.616, 3.832, 17.31], [0.034, 6.853, 16.105], [10.187, 3.044, 13.715], [4.549, 7.96, 16.13], [5.993, 8.721, 17.719], [3.942, 1.173, 18.764], [2.74, 1.413, 16.488], [2.406, 7.796, 10.957], [0.068, 8.469, 13.097], [7.32, 0.783, 16.842], [2.23, 9.68, 14.029], [8.417, 2.551, 15.123], [7.161, 10.812, 14.52], [6.945, 4.208, 14.885], [8.458, 6.04, 15.462]]}, "run_times": ["melt and quench of 2 cells with the learned potential PET-MAD, 64 runs (160 atoms): 2,044 to 4,398 s each on 4 vCPUs (AMD EPYC, Intel Xeon).", "r²SCAN relaxation, 128 runs (160 atoms): 132 to 1,260 s each on 16 vCPUs (AMD EPYC, Intel Xeon).", "HSE06 single point, 4 runs (160 atoms): 402 to 963 s each on 16 vCPUs (AMD EPYC, Intel Xeon)."]}